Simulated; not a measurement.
{"formula": "LaVO4", "space_group": "P4/nbm", "property": "effective masses", "method": {"name": "r²SCAN without spin–orbit coupling or phonons, as the bare bands' conductivity masses, averaged over each edge's carriers at 300 K", "program": "The DFT code and BoltzTraP2 26.3.1", "known_error": "In our tests against HSE06 with spin–orbit coupling, r²SCAN's mean masses were 8% off for the electrons of 12 semiconductors and 13% off for the holes of nine, which were mostly too light."}, "notes": ["A carrier's mass is the harmonic mean over directions.", "The distance to the next band is the least at one k-point, among the states within 0.1 eV of the edge.", "Values are capped at 50 mₑ. A heavier mass is only rough, and the interpolation's noise can make it far too light.", "The remaining notes are on the crystal's structure and ground state.", "In our tests on thirteen oxides of pentavalent V, the gap in r²SCAN was from 13% narrower than the measured one to 30% wider, and more often wider."], "caution": "The crystal's structure or ground state is in some doubt; see the notes after the results.", "values": {"electron_mass_mₑ": 1.4, "electron_masses_by_direction_mₑ": {"in the ab plane": 1.6, "along c": 1.1}, "electron_density_of_states_mass_mₑ": 1.3, "effective_density_of_conduction_states_at_300_K_per_cm3": 3.8e+19, "conduction_bottom_at": "Γ", "distance_to_the_next_conduction_band_eV": 0.09, "hole_mass_mₑ": 2.9, "hole_masses_by_direction_mₑ": {"in the ab plane": 2.0, "along c": "over 50"}, "hole_density_of_states_mass_mₑ": 9.1, "effective_density_of_valence_states_at_300_K_per_cm3": 6.9e+20, "valence_top_at": "Z", "distance_to_the_next_valence_band_eV": 0.0}, "structure": {"origin_choice": 2, "cell": {"a": 5.789, "c": 4.788}, "sites": [["La", "2a", 0.25, 0.25, 0], ["V", "2d", 0.75, 0.25, 0.5], ["O", "8m", 0.0877, 0.9123, 0.2705]], "relaxed_in": "r²SCAN", "starting_structure": "a guess, made by putting other elements into a known structure and scaling its cell"}, "ground_state": {"method": "r²SCAN", "program": "dft", "energy_above_hull_meV_per_atom": 69, "magnetic_order": "none"}, "notes_on_the_results": {"notes": ["Holes, whose edge lies at Z: 1.99 mₑ in the ab plane and 56 along c, with a harmonic mean of 2.94. Their density-of-states mass, with all bands and valleys, is 9.12 mₑ. Two bands meet at the edge.", "The remaining notes are on the crystal's structure and ground state.", "The crystal's relaxation began in space group P2/c with 12 atoms in the primitive cell, and ended within 0.03 Å of the higher symmetry of space group P4/nbm.", "The crystal lies 69 meV per atom above another structure of this formula, one from the Materials Project in space group I4_1/amd.", "Another structure of this formula, a measured one (COD 2300278) in space group P2_1/c, lies 59 meV per atom below the crystal."]}, "run_times": {"this_property": ["r²SCAN single point with band energies, 2 runs (12 atoms, 54 k-points): 8 s (bands at 1 k-point) and 18 s (bands at 93 k-points) on 4 vCPUs (AMD EPYC).", "r²SCAN single point with band energies, 4 runs (12 atoms, 54 k-points): from 10 s (bands at 320 k-points) to 16 s (bands at 295 k-points) on 16 vCPUs (AMD EPYC), summing to 50 s.", "BoltzTraP2, band interpolation and Boltzmann transport (12 atoms, 6 bands, 611 irreducible k-points): 7 s on 4 vCPUs (Intel Xeon).", "Together these used 16 vCPU-minutes."]}}